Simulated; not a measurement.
{"formula": "PuIClF", "space_group": "R3m", "property": "relaxed structure and formation energy", "method": {"name": "r²SCAN+rVV10", "program": "dft", "known_error": "On compounds of Pa to Cm in our tests, with or without rVV10, it missed over 50 measured formation enthalpies by 0.07 to 0.08 eV per atom and 147 volumes by 2.2% on average."}, "notes": ["A learned potential took the relaxation's first steps, and DFT finished it. No distortion of lower symmetry was looked for, except any that an order of spins or orbitals brings, so the crystal may be unstable against one.", "The values with spin–orbit coupling rest on a further run, with no atom moved and the spins started along c. All the others leave it out. With Pa to Cm we haven't tested the coupling's effect on the formation energy against measurement, and it can differ much between functionals and between programs.", "The hull is built from a list of measured and predicted phases of these elements, in the same method. Most of those were relaxed by a learned potential and then loosely by DFT, which in a few left the potential's cell as it was.", "In our tests the cohesive energies of Th to Cm missed by up to 1 eV per atom.", "The density takes Pu's mass number as 244.", "Our list of phases has no other structure of this formula, so none was compared.", "A partly filled 5f shell has several states in r²SCAN, and a calculation can end in one that is up to 0.1 eV per atom above the lowest, with another gap and another ranking of the magnetic orders.", "The moments on plutonium are the spins alone, without the orbital moment, which opposes the spin and is usually as large or larger. The real moments on plutonium, and their order, may be quite different, or they may vanish. With five 5f electrons plutonium's real moment is about 1 μB at most, and with six it is zero, so a larger spin here doesn't mean a larger real moment.", "Plutonium has no stable isotope, so this crystal is radioactive.", "r²SCAN+rVV10 can choose the wrong magnetic order, or give one to a crystal that really has none."], "caution": "Some of these results are doubtful; see the notes after them.", "structure": {"cell": {"a": 4.147, "c": 21.117}, "sites": [["Pu", "3a", 0, 0, 0], ["I", "3a", 0, 0, 0.2278], ["Cl", "3a", 0, 0, 0.4124], ["F", "3a", 0, 0, 0.6663]], "relaxed_in": "r²SCAN+rVV10", "before_relaxation": {"source": "a calculated one from the Alexandria database", "space_group": "R3m", "cell": {"a": 4.161, "c": 23.107}, "sites": [["Pu", "3a", 0, 0, 0], ["I", "3a", 0, 0, 0.2362], ["Cl", "3a", 0, 0, 0.4072], ["F", "3a", 0, 0, 0.6663]]}}, "values": {"formation_energy_eV_per_atom": -2.713, "energy_above_hull_meV_per_atom": 4, "cohesive_energy_eV_per_atom": 4.55, "band_gap_eV": 0.61, "gap_is_direct": false, "least_direct_gap_eV": 0.64, "density_g_per_cm3": 6.74, "volume_Å3_per_atom": 26.2, "magnetic_order": "ferromagnetic", "kind_of_order_is_decided_in_this_method": false, "net_moment_μB_per_formula_unit": 5.0, "formation_energy_with_spin_orbit_eV_per_atom": -2.683, "band_gap_with_spin_orbit_eV": 0.54, "dimensions_of_bonding": 2, "is_polar": true, "nearest_neighbours_Å": {"Pu–F": 2.39, "Pu–Cl": 2.92, "I–F": 3.27}, "neighbours": {"Pu": "3 F at 2.39 Å, 3 Cl at 2.92 Å and 3 I at 3.27 Å", "I": "3 F at 3.27 Å and 3 Pu at 3.27 Å", "Cl": "3 Pu at 2.92 Å", "F": "3 Pu at 2.39 Å"}, "lowest_mixture_of_other_formulas": [{"formula": "PuCl3", "space_group": "P6_3/m", "share_of_atoms": 0.333, "formation_energy_eV_per_atom": -2.514, "structure_is_from": "the Materials Project"}, {"formula": "PuF3", "space_group": "P6_3cm", "share_of_atoms": 0.333, "formation_energy_eV_per_atom": -4.221, "structure_is_by_analogy": true}, {"formula": "PuI3", "space_group": "Cmcm", "share_of_atoms": 0.333, "formation_energy_eV_per_atom": -1.414, "structure_is_from": "the Materials Project"}], "energy_above_that_mixture_meV_per_atom": 4}, "notes_on_the_results": {"notes": ["Through its 3 I, 3 Cl and 3 F, Pu shares faces with 6 Pu.", "The strongest bonds, judged by their lengths, form layers, and the shortest contact between those is I–Cl at 3.95 Å.", "The formation energy is relative to distorted δ-Pu (not its usual form, antiferromagnetic in r²SCAN+rVV10, unlike the real metal), solid I₂, Cl₂ molecules and F₂ molecules.", "The magnetic order is undecided, since the lowest states are too close to rank with confidence.", "A distortion to a lower symmetry strains the crystal by up to 0.5% and shifts atoms by up to 0.01 Å, which is averaged out in the structure that is given. Before that averaging, Pu has 3 F (1 at 2.38 and 2 at 2.40 Å).", "The band gap is indirect, from the zone-boundary point k = (0.5, 0, 0.5) to a point near k = (0.23, 0, 1.49). Both edges of the gap belong to the majority spin. The least direct gap within one spin lies at the zone-boundary point k = (0.5, 0, 0.5). r²SCAN puts the filled 5f levels of plutonium too high and the empty ones too low, so the real gap may be much wider than r²SCAN's, as it was by 1.5 to 2 eV in our tests of three dioxides. Here k is in the reciprocal axes of the conventional cell.", "Spin–orbit coupling changes the gap by at most a third, and on average narrows the direct gaps by under a third of the least one, so the bands are taken not to be inverted by it."]}, "run_times": {"relaxation_and_ground_state": ["The learned potential PET-OMat, first guess at the structure, which DFT may not use (4 atoms): 6 s on 4 vCPUs (Intel Xeon).", "r²SCAN+rVV10 single point, 22 runs (spin-polarised): from 17 s (4 atoms, 108 k-points, light settings) to 3.1 min (4 atoms, 405 k-points) on 4 vCPUs (Intel Xeon), summing to 14 min.", "r²SCAN+rVV10 single point, 5 runs (spin-polarised): from 8 s (8 atoms, 128 k-points, light settings) to 56 s (8 atoms, 189 k-points) on 16 vCPUs, summing to 2.0 min.", "r²SCAN+rVV10 relaxation, 8 runs (spin-polarised): from 20 s (4 atoms, 392 k-points, 2 steps) to 5.9 min (16 atoms, 48 k-points, 10 steps) on 16 vCPUs, summing to 20 min.", "r²SCAN+rVV10 single point with band energies, 2 runs (4 atoms, 405 k-points, spin-polarised): 30 s (bands at 359 k-points) and 49 s (bands at 38 k-points) on 16 vCPUs.", "r²SCAN+rVV10 single point with band energies (4 atoms, 108 k-points, bands at 18 k-points, spin-polarised): 60 s on 4 vCPUs (Intel Xeon).", "r²SCAN+rVV10+SOC single point with band energies (4 atoms, 108 k-points, bands at 18 k-points): 4.3 min on 4 vCPUs (Intel Xeon).", "r²SCAN+rVV10+SOC single point with band energies (4 atoms, 108 k-points, with a search for the band edges over many further k-points): 2.4 min on 16 vCPUs (Intel Xeon).", "Together these used 8.1 vCPU-hours."]}}